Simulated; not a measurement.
{"formula": "Zr5TaN6", "space_group": "C2/m", "property": "surface energy and work function", "of": {"face": "(1 0 -1)", "termination": "Zr5TaN6, with Zr5TaN6 at 2.28 Å beneath it as cut"}, "method": {"name": "r²SCAN on a slab", "program": "dft", "known_error": "In our r²SCAN tests, work functions were 0.2 eV too low on average and up to 0.7 (37 faces of 16 crystals), and five elements' mean surface energies within 21% of measurement; compounds' are untested."}, "notes": ["The surface stress is rough: in our test on one face of a metal, it went from 0.8 to 1.9 N/m with the mesh and the thickness.", "The cut breaks 25.8 Zr–Zr (3.21 to 3.22 Å), 16.1 Zr–N (2.27 to 2.31 Å), 12.9 Zr–Ta (3.21 to 3.22 Å) and 3.2 Ta–N (2.24 Å) bonds per nm², for the two new faces together.", "The slab is bare and stoichiometric. A learned potential (PET-OMat) chose its cut and starting positions, from which r²SCAN relaxed it. A reconstruction may have been missed, and no other thickness was tried.", "The values leave out spin–orbit coupling."], "values": {"surface_energy_J_per_m2": 1.5, "work_function_eV": 2.31, "tensile_surface_stress_averaged_over_directions_N_per_m": 4.4, "outer_atoms_move_out_from_slab_middle_A": {"N": 0.09, "Zr": -0.11, "Ta": -0.23}}, "structure": {"cell": {"a": 5.569, "b": 9.656, "c": 5.575, "beta": 109.5}, "sites": [["Zr", "2a", 0, 0, 0], ["Zr", "4g", 0, 0.3333, 0], ["Zr", "4h", 0, 0.1659, 0.5], ["Ta", "2d", 0, 0.5, 0.5], ["N", "4i", 0.2548, 0, 0.7477], ["N", "8j", 0.2453, 0.3358, 0.7444]], "relaxed_in": "r²SCAN", "starting_structure": "a calculated one from the Alexandria database", "slab": {"atoms": 60, "thickness_A": 11.4, "surface_cell": {"a": 6.43, "b": 9.66, "gamma": 90.0}}}, "ground_state": {"method": "r²SCAN", "program": "dft", "energy_above_hull_meV_per_atom": 72, "magnetic_order": "none"}, "run_times": {"this_property": ["The learned potential PET-OMat, first guess at the structure, which DFT may not use (12 atoms): 10 s on 4 vCPUs (Intel Xeon).", "The learned potential PET-OMat, screening and relaxations of candidate slabs, 3 runs (at most 112 atoms): from 22 s (1 face) to 4.1 min (17 faces) on 16 vCPUs, summing to 5.4 min.", "r²SCAN relaxation in a fixed cell, 4 runs (cell with vacuum): from 40 s (24 atoms, 49 k-points, 6 steps) to 1.8 min (48 atoms, 28 k-points, 8 steps) on 16 vCPUs, summing to 5.0 min.", "r²SCAN single point, 3 runs: from 1.8 min (12 atoms, 1,392 k-points) to 3.3 min (60 atoms, 54 k-points, cell with vacuum) on 4 vCPUs, summing to 7.2 min.", "r²SCAN single point, 5 runs: from 23 s (12 atoms, 1,300 k-points) to 2.0 min (60 atoms, 48 k-points, cell with vacuum) on 16 vCPUs (Intel Xeon), summing to 5.2 min.", "Together these used 4.7 vCPU-hours.", "These runs were for 4 cuts of its faces together."]}}